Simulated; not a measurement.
{"formula": "SrAg4Sb2", "space_group": "R-3m", "property": "Bader charges", "method": {"name": "r²SCAN, with Bader's analysis of the density", "program": "our DFT code", "known_error": "In our tests on over 100 crystals, our DFT code's and VASP's mean charges of an element differed by 0.01 e in the median, and by about 0.3 e at most, in perchlorates, where our DFT code's match a calculation with all the electrons."}, "notes": ["Sites are numbered by element in the order of the structure's list, and are given only where an element's atoms differ by 0.05 e or more.", "A Bader charge is not an oxidation state: in a salt it's usually smaller, and in an alloy it also counts how the atoms share the space.", "Our own script averages the atoms' charges, and gives any maximum of the density on a bond between two like atoms of a non-metal or metalloid to those atoms.", "Electrons between the atoms, as in an electride, count as an atom's unless the density has a maximum there.", "The values leave out spin–orbit coupling."], "structure": {"cell": {"a": 4.747, "c": 25.348}, "sites": [["Sr", "3a", 0, 0, 0], ["Ag", "6c", 0, 0, 0.143], ["Ag", "6c", 0, 0, 0.436], ["Sb", "6c", 0, 0, 0.2548]], "relaxed_in": "r²SCAN", "starting_structure": "a measured one from the Crystallography Open Database"}, "values": {"mean_charges_e": {"Sr": 1.42, "Ag": -0.04, "Sb": -0.64}, "charges_of_unlike_sites_e": {"Ag1": 0.04, "Ag2": -0.11}, "mean_basin_volumes_Å3": {"Sr": 20.3, "Ag": 20.0, "Sb": 32.2}}, "ground_state": {"method": "r²SCAN", "program": "our DFT code", "energy_above_hull_meV_per_atom": 14, "magnetic_order": "none"}, "run_times": {"this_property": ["Our DFT code, r²SCAN single point with Bader charges (7 atoms, 578 k-points): 15 s on 4 vCPUs (AMD EPYC)."]}}